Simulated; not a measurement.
{"formula": "VAl2", "space_group": "I4_1/amd", "property": "optical response and colour of a metal", "method": {"name": "r²SCAN", "program": "dft", "known_error": "In our tests on 21 metals, its reflectance near 633 nm missed the measured one by 4 percentage points in the median, but by 19 to 28 in copper, TiN and AuAl₂, and in an earlier test by 38 in VN."}, "notes": ["The spectrum is that of independent particles, without local fields or spin–orbit coupling. The free electrons' damping isn't calculated, but taken as 0.1 eV. The transitions between bands are smeared by 0.1 eV, and their lifetimes, which would smooth peaks and dips, are left out.", "A reflectance is a flat surface's at normal incidence, and the colour is that of its mirror reflection in daylight. They and ε are means over polarisations. The film is free-standing and has that mean ε, and the sunlight is AM1.5G. The sphere is far smaller than the wavelength, and a value for a range is a mean over photon energy.", "The lowest plasmon is taken as the first energy at which ε₁ rises through zero with an ε₂ under 2, or under 5 if that zero is sharp. The strongest peak of energy loss can lie far higher. Over 8 eV ε₁ often grazes zero, so the plasmon can be many eV wide, and another zero could have counted. Its energy hasn't been tested against measurement."], "structure": {"origin_choice": 2, "cell": {"a": 3.819, "c": 23.65}, "sites": [["V", "8e", 0, 0.25, 0.2983], ["Al", "8e", 0, 0.25, 0.1243], ["Al", "8e", 0, 0.25, 0.7875]], "relaxed_in": "r²SCAN", "starting_structure": "a calculated one from the Alexandria database"}, "values": {"unscreened_plasma_energy_of_free_electrons_eV": 2.51, "least_unscreened_plasma_energy_over_polarisations_eV": 1.75, "polarisation_of_plasmon_and_onset": "across c", "lowest_plasmon_eV": 17.78, "interband_onset_eV": null, "reflectance_percent": {"450 nm": 41, "550 nm": 46, "633 nm": 49, "650 nm": 50}, "permittivity_at_633_nm": {"ε1": 2.1, "ε2": 17}, "interband_ε2": {"0.5 eV": 103, "0.75 eV": 57, "1 eV": 42, "1.25 eV": 27, "1.5 eV": 21, "2 eV": 17, "3 eV": 14, "5 eV": 15}, "colour_CIELAB": {"L*": 74, "a*": 1, "b*": 5, "C*": 5}, "sunlight_absorbed_by_an_opaque_piece_percent": 45, "daylight_through_a_10_nm_film_percent": 29, "width_of_hyperbolic_range_eV": 0.0, "absorption_of_a_small_sphere_in_water_um2_per_um3": {"400 to 700 nm": 15, "700 to 1350 nm": 5.8}, "mean_interband_ε2_from_800_to_2500_nm": 46}, "ground_state": {"method": "r²SCAN", "program": "dft", "energy_above_hull_meV_per_atom": 92, "magnetic_order": "none"}, "notes_on_the_results": {"notes": ["The free electrons' plasma energy is 2.51 eV (2.8 across c and 1.7 along c). The plasmon is given for light polarised across c, where the crystal conducts best. That polarisation's ε₁ first rises through zero at 0.29 eV, but with an ε₂ of 84 that is too damped to count as a plasmon. The lowest zero that is sharp, or has little loss, is the plasmon at 17.78 eV.", "Up to 8 eV, the mean ε₂ of the transitions between bands has local peaks of 103 at 0.5 eV and 17 at 5.6 eV. For light polarised across c, the ε₂ of the transitions between bands is already over 1 at 0.3 eV, the lowest energy that is looked at, so no onset is given. A clear window, in which it stays under 1 just above the plasmon, is looked for only where the plasmon lies under 5 eV.", "At 633 nm, by axis, ε is 3.6 + 17i across c and −0.88 + 16i along c. Depending on the polarisation, it reflects 48% across c and 51% along c, a contrast of 3 points.", "The absorption of a small sphere of it in water has no strong, clear peak between 0.5 and 5 eV, but rises to 33 μm² per μm³ by 5 eV. The sphere's plasmon needs ε₁ near −3.5 and a small ε₂.", "From 1.48 eV to 2.03 eV, ε₁ is negative for one polarisation and positive for another, and that is the widest of several such stretches. But to count as hyperbolic it has to be larger in size than ε₂ in both, and no such range is 0.05 eV wide. Within that stretch it comes nearest at 1.70 eV, where ε is 1.5 + 19i across c and −1.4 + 18i along c."]}, "run_times": {"this_property": ["r²SCAN single point with independent-particle optics (12 atoms, 400 k-points, 74 empty bands): 15 min on 4 vCPUs (AMD EPYC)."]}}